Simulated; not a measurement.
{"material": "amorphous Mg₀.₆Ti₀.₄O₁.₄ on GaN", "family": "amorphous insulators on GaN and silicon carbide", "design": {"channel": "GaN", "host": "Mg", "guest": "Ti", "share": 0.4, "nitrogen": 0}, "what": "one cell of amorphous Mg₀.₆Ti₀.₄O₁.₄", "formula": "Mg30Ti20O70", "method": "Quenched from the melt with the learned potential PET-MAD, which also gave the vibrations, and relaxed with its cell in r²SCAN (our DFT code). The gap with vibrations is from one snapshot, so its difference from the gap at rest is noisy. A gap is at Γ. It passes over one filled level for every 20 anions, and up to as many empty ones that are spread over fewer than ten atoms. The optical permittivity is from r²SCAN in VASP.", "check_against_measurements": {"summary": "Barriers for holes were compared with 18 photoemission values from three groups, mostly of simple oxides on GaN. A change of insulator within one group's values was 0.63 eV off, against 1.03 eV for predicting no change, but among the metal oxides alone it was hardly better than predicting no change. Barriers for electrons failed the same check (1.6 eV off, no better than no change), and oxynitrides, the interface's own dipole and the other properties are unchecked.", "properties": {"barrier for holes": {"bar": "missed, with an error in a change of 0.63 eV, where 0.5 was allowed and predicting no change gives 1.03", "least_change_taken_as_resolved": "0.65 eV"}}, "failed": {"barrier for electrons": "an error in a change of 1.63 eV, against a bar of 0.50 and 1.60 for predicting no change"}}, "known_limit": "Against 12 measured cases on GaN and SiC, ten of this method's conduction edges were within about 0.8 eV, as often high as low. MgO's was about 3 eV too low, and that of an oxide of Al and Ti 1.5 eV too high. So a change in the barrier for electrons between insulators was no better than predicting none.", "caveats": ["By our own rule, a cell is partly crystallised if its cations' strongest Bragg peak is over half a perfect crystal's. Glassy ones have 0.15 to 0.4 of it, and some lie between.", "The hybrid's gaps of these glasses can miss those of real films by about 2 eV either way. Silica's is 9.9 eV against a measured 8.9 (Afanas'ev and Stesmans, 2000), and MgO's barriers on GaN are 2.3 eV for holes and 0.1 for electrons, against a measured 1.2 and 2.8 (Supardan and colleagues, 2019)."], "quench_ps": 14.7, "partly_crystallised": false, "density_g_cm3": 3.162, "optical_permittivity_zz": 3.556, "gap_ev": {"r2scan": 4.028, "hse06": 5.299, "dielectric_dependent_pbe0": 6.392, "dielectric_dependent_pbe0_with_vibrations": 5.954}, "cations": {"Mg": {"anions_around": 4.767, "median_bond_angstrom": 2.027}, "Ti": {"anions_around": 5.05, "median_bond_angstrom": 1.886}}, "largest_force_left_ev_angstrom": 0.02, "structure_from_learned_potential": {"lattice_angstrom": [[11.403, 0.0, 0.0], [0.0, 11.403, 0.0], [0.0, 0.0, 11.403]], "sites_fractional": [["O", 0.6878, 0.7226, 0.1828], ["O", 0.002, 0.4267, 0.9387], ["Ti", 0.7831, 0.3913, 0.602], ["O", 0.1806, 0.2713, 0.9968], ["O", 0.5645, 0.5748, 0.0412], ["Mg", 0.6531, 0.1197, 0.618], ["Mg", 0.0292, 0.7111, 0.1737], ["O", 0.8276, 0.4866, 0.1651], ["O", 0.8081, 0.9399, 0.3195], ["Ti", 0.9639, 0.2551, 0.4602], ["O", 0.3662, 0.1636, 0.5016], ["O", 0.7876, 0.3504, 0.4446], ["Mg", 0.634, 0.8287, 0.5457], ["O", 0.8467, 0.4518, 0.7692], ["Mg", 0.5024, 0.1321, 0.8653], ["O", 0.0876, 0.9375, 0.393], ["Mg", 0.284, 0.4383, 0.772], ["O", 0.7052, 0.2712, 0.6846], ["O", 0.7807, 0.5565, 0.5839], ["Mg", 0.096, 0.2365, 0.1491], ["Mg", 0.3303, 0.1645, 0.0537], ["Ti", 0.4789, 0.0723, 0.4181], ["Mg", 0.1269, 0.0334, 0.5578], ["Mg", 0.6592, 0.8847, 0.8138], ["Mg", 0.4711, 0.6603, 0.735], ["O", 0.9403, 0.3232, 0.6118], ["O", 0.7334, 0.9684, 0.6004], ["O", 0.1458, 0.4215, 0.169], ["Mg", 0.6691, 0.5545, 0.1873], ["O", 0.2905, 0.9988, 0.0958], ["Ti", 0.3588, 0.1701, 0.6607], ["O", 0.9364, 0.8053, 0.5407], ["O", 0.5173, 0.7859, 0.8517], ["Ti", 0.8576, 0.8822, 0.6588], ["O", 0.2981, 0.5887, 0.6918], ["Mg", 0.5465, 0.2398, 0.1719], ["Ti", 0.5751, 0.4198, 0.9404], ["O", 0.9244, 0.2581, 0.1489], ["O", 0.5382, 0.5104, 0.8064], ["O", 0.1073, 0.6193, 0.0364], ["Mg", 0.5421, 0.3654, 0.7003], ["Mg", 0.5994, 0.7483, 0.0316], ["Ti", 0.4019, 0.5467, 0.0558], ["Mg", 0.8825, 0.6504, 0.4838], ["O", 0.0311, 0.8312, 0.9529], ["Ti", 0.1831, 0.186, 0.8493], ["O", 0.9682, 0.0139, 0.6258], ["O", 0.5983, 0.4183, 0.5479], ["O", 0.746, 0.0661, 0.1312], ["O", 0.5377, 0.0674, 0.2677], ["Mg", 0.7148, 0.1037, 0.3143], ["O", 0.6606, 0.0609, 0.8783], ["Ti", 0.9715, 0.3507, 0.785], ["Mg", 0.1125, 0.4932, 0.3631], ["Ti", 0.1276, 0.7181, 0.9036], ["O", 0.9881, 0.371, 0.3499], ["O", 0.3518, 0.543, 0.2082], ["O", 0.7154, 0.8662, 0.9788], ["O", 0.5104, 0.132, 0.0431], ["O", 0.3721, 0.7947, 0.3044], ["Mg", 0.8539, 0.4924, 0.9913], ["Mg", 0.8006, 0.6171, 0.7513], ["O", 0.4967, 0.0978, 0.6942], ["Ti", 0.7907, 0.7814, 0.2873], ["O", 0.1372, 0.3351, 0.7741], ["O", 0.0945, 0.0668, 0.8986], ["O", 0.2085, 0.1126, 0.6881], ["O", 0.6097, 0.164, 0.4576], ["O", 0.5121, 0.7015, 0.5689], ["O", 0.0739, 0.6738, 0.7579], ["Ti", 0.1686, 0.6548, 0.6268], ["O", 0.7377, 0.7695, 0.6996], ["O", 0.2432, 0.8218, 0.8948], ["O", 0.2233, 0.7798, 0.5436], ["Mg", 0.4219, 0.9535, 0.2028], ["Mg", 0.9198, 0.9798, 0.448], ["O", 0.9064, 0.2162, 0.8318], ["O", 0.2882, 0.4948, 0.9427], ["Mg", 0.9006, 0.0056, 0.1775], ["O", 0.3073, 0.0309, 0.3322], ["O", 0.6947, 0.2799, 0.2544], ["O", 0.8749, 0.1416, 0.3945], ["O", 0.3344, 0.1497, 0.8736], ["Ti", 0.865, 0.8082, 0.9664], ["Mg", 0.083, 0.7621, 0.4241], ["Mg", 0.3902, 0.7934, 0.4816], ["O", 0.4705, 0.3176, 0.3134], ["Ti", 0.6328, 0.0157, 0.0378], ["Mg", 0.2498, 0.2041, 0.3862], ["Mg", 0.733, 0.2388, 0.859], ["Mg", 0.1561, 0.9447, 0.0032], ["O", 0.7219, 0.7309, 0.427], ["O", 0.5573, 0.2882, 0.8566], ["O", 0.3766, 0.3236, 0.6897], ["Ti", 0.3299, 0.3796, 0.2554], ["Mg", 0.9607, 0.0572, 0.7953], ["O", 0.501, 0.9309, 0.4818], ["O", 0.6205, 0.5022, 0.3397], ["Mg", 0.6251, 0.5908, 0.4927], ["O", 0.3653, 0.7051, 0.0644], ["O", 0.871, 0.9118, 0.8214], ["O", 0.273, 0.2337, 0.21], ["O", 0.0695, 0.5923, 0.5128], ["O", 0.1646, 0.829, 0.1738], ["Mg", 0.3958, 0.8451, 0.9597], ["Ti", 0.8506, 0.3488, 0.2432], ["O", 0.8989, 0.83, 0.1273], ["O", 0.4633, 0.3803, 0.0711], ["O", 0.2511, 0.3885, 0.3858], ["Ti", 0.615, 0.3551, 0.3968], ["O", 0.8379, 0.6568, 0.925], ["O", 0.1022, 0.1779, 0.4636], ["Ti", 0.1765, 0.9727, 0.2551], ["Ti", 0.282, 0.708, 0.2149], ["Ti", 0.142, 0.4465, 0.0165], ["O", 0.7239, 0.3833, 0.9688], ["O", 0.0681, 0.0593, 0.1757], ["O", 0.5188, 0.8976, 0.0734], ["O", 0.1587, 0.6485, 0.2994], ["O", 0.9321, 0.7013, 0.3213]]}, "structure_after_r2scan": {"lattice_angstrom": [[11.489, 0.062, -0.012], [0.062, 11.228, -0.036], [-0.012, -0.036, 11.425]], "sites_fractional": [["O", 0.6872, 0.7236, 0.183], ["O", 0.0032, 0.4205, 0.9379], ["Ti", 0.7849, 0.3921, 0.5968], ["O", 0.1841, 0.2638, 0.9904], ["O", 0.5639, 0.5803, 0.0363], ["Mg", 0.6628, 0.1184, 0.6116], ["Mg", 0.0276, 0.7007, 0.1848], ["O", 0.8312, 0.4907, 0.17], ["O", 0.8039, 0.9426, 0.3188], ["Ti", 0.9744, 0.2521, 0.4594], ["O", 0.371, 0.1681, 0.4935], ["O", 0.7866, 0.3669, 0.4367], ["Mg", 0.6325, 0.8357, 0.5448], ["O", 0.8479, 0.4532, 0.7628], ["Mg", 0.5074, 0.1412, 0.8591], ["O", 0.0607, 0.9225, 0.396], ["Mg", 0.2756, 0.4425, 0.7651], ["O", 0.7065, 0.2735, 0.6774], ["O", 0.7592, 0.5569, 0.5873], ["Mg", 0.0991, 0.228, 0.1415], ["Mg", 0.3331, 0.1602, 0.0428], ["Ti", 0.4915, 0.0851, 0.418], ["Mg", 0.1317, 0.003, 0.5628], ["Mg", 0.6572, 0.8867, 0.8227], ["Mg", 0.4772, 0.6741, 0.7382], ["O", 0.941, 0.3224, 0.6066], ["O", 0.7521, 0.9688, 0.578], ["O", 0.1554, 0.4098, 0.165], ["Mg", 0.6696, 0.5543, 0.1831], ["O", 0.3039, 0.9905, 0.0688], ["Ti", 0.364, 0.1744, 0.655], ["O", 0.9397, 0.7748, 0.565], ["O", 0.5146, 0.7949, 0.8633], ["Ti", 0.8582, 0.8707, 0.6633], ["O", 0.3158, 0.5994, 0.6991], ["Mg", 0.5475, 0.2493, 0.1635], ["Ti", 0.589, 0.4338, 0.9342], ["O", 0.9303, 0.2603, 0.1554], ["O", 0.584, 0.5294, 0.7936], ["O", 0.1027, 0.6109, 0.0452], ["Mg", 0.545, 0.3728, 0.694], ["Mg", 0.5961, 0.754, 0.0345], ["Ti", 0.4016, 0.5439, 0.0565], ["Mg", 0.8542, 0.6504, 0.4859], ["O", 0.028, 0.8281, 0.9568], ["Ti", 0.1871, 0.1811, 0.8375], ["O", 0.9717, 0.9998, 0.6307], ["O", 0.5842, 0.4184, 0.5373], ["O", 0.745, 0.0711, 0.1317], ["O", 0.5274, 0.0767, 0.2641], ["Mg", 0.7169, 0.1108, 0.3064], ["O", 0.6615, 0.0636, 0.8757], ["Ti", 0.9704, 0.3514, 0.7831], ["Mg", 0.1214, 0.4912, 0.3816], ["Ti", 0.1295, 0.712, 0.9139], ["O", 0.9955, 0.374, 0.356], ["O", 0.3508, 0.5363, 0.2088], ["O", 0.7172, 0.8684, 0.9842], ["O", 0.5124, 0.1389, 0.0361], ["O", 0.3691, 0.7889, 0.3122], ["Mg", 0.8624, 0.493, 0.9983], ["Mg", 0.7512, 0.6065, 0.76], ["O", 0.5054, 0.1057, 0.6856], ["Ti", 0.7883, 0.7815, 0.2869], ["O", 0.1367, 0.3328, 0.7687], ["O", 0.1006, 0.061, 0.8888], ["O", 0.2182, 0.1079, 0.6776], ["O", 0.6231, 0.1674, 0.4524], ["O", 0.5065, 0.7132, 0.5705], ["O", 0.0888, 0.6575, 0.7694], ["Ti", 0.1862, 0.6716, 0.6415], ["O", 0.722, 0.7771, 0.7001], ["O", 0.2428, 0.8136, 0.8978], ["O", 0.2186, 0.8127, 0.5592], ["Mg", 0.4099, 0.9574, 0.2049], ["Mg", 0.8995, 0.9893, 0.459], ["O", 0.9051, 0.2139, 0.8261], ["O", 0.2876, 0.496, 0.9404], ["Mg", 0.8961, 0.9998, 0.1764], ["O", 0.2846, 0.0167, 0.3294], ["O", 0.696, 0.2865, 0.2486], ["O", 0.8738, 0.1505, 0.392], ["O", 0.3403, 0.1551, 0.8603], ["Ti", 0.8638, 0.8027, 0.9698], ["Mg", 0.072, 0.7484, 0.4388], ["Mg", 0.3861, 0.81, 0.4864], ["O", 0.4708, 0.3217, 0.3055], ["Ti", 0.6311, 0.0191, 0.0396], ["Mg", 0.2464, 0.189, 0.3828], ["Mg", 0.7351, 0.2403, 0.8532], ["Mg", 0.1522, 0.9444, 0.0084], ["O", 0.7141, 0.7351, 0.4261], ["O", 0.561, 0.3009, 0.8508], ["O", 0.3789, 0.3309, 0.6868], ["Ti", 0.3218, 0.3719, 0.2548], ["Mg", 0.9605, 0.0505, 0.7975], ["O", 0.5048, 0.9396, 0.4791], ["O", 0.6131, 0.513, 0.334], ["Mg", 0.6081, 0.5953, 0.49], ["O", 0.3647, 0.7068, 0.0734], ["O", 0.8677, 0.9064, 0.8243], ["O", 0.2774, 0.2214, 0.2057], ["O", 0.1116, 0.5901, 0.5284], ["O", 0.164, 0.825, 0.1755], ["Mg", 0.3886, 0.8586, 0.9714], ["Ti", 0.8538, 0.3518, 0.2501], ["O", 0.8986, 0.8213, 0.1334], ["O", 0.4722, 0.3861, 0.0612], ["O", 0.2491, 0.3743, 0.3879], ["Ti", 0.6123, 0.364, 0.3884], ["O", 0.827, 0.653, 0.9263], ["O", 0.1025, 0.1585, 0.4626], ["Ti", 0.1514, 0.9594, 0.2696], ["Ti", 0.2815, 0.7025, 0.2214], ["Ti", 0.1453, 0.4398, 0.0137], ["O", 0.731, 0.3859, 0.9698], ["O", 0.0643, 0.0494, 0.1666], ["O", 0.5231, 0.9038, 0.0849], ["O", 0.1549, 0.6443, 0.3051], ["O", 0.9257, 0.6942, 0.3328]]}, "run_times": ["r²SCAN and HSE06 on the channel's crystal in our DFT code (4 atoms): 11 s on 16 vCPUs (Intel Xeon).", "melt, quench and vibrations of the glass with PET-MAD, 6 runs (120 atoms): 4,976 to 8,808 s each on 4 vCPUs (AMD EPYC).", "r²SCAN relaxation of the glass in our DFT code, 6 runs (120 atoms): 245 to 860 s each on 16 vCPUs (AMD EPYC, Intel Xeon).", "levels of the glass in our DFT code, once with HSE06 and twice with dielectric-dependent PBE0, 6 runs (120 atoms): 356 to 1,437 s each on 16 vCPUs (AMD EPYC, Intel Xeon).", "melt and quench of the insulator on the channel with PET-MAD, 10 runs (297 atoms): 1,451 to 3,775 s each on 16 vCPUs (AMD EPYC).", "r²SCAN relaxation of the stack in our DFT code, 10 runs (387 atoms): 356 to 854 s each on 16 vCPUs (Intel Xeon)."]}